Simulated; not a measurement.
{"formula": "PrC6N9", "space_group": "Cmcm", "property": "effective masses", "method": {"name": "r²SCAN without spin–orbit coupling or phonons, as the bare bands' conductivity masses, averaged over each edge's carriers at 300 K", "program": "Our DFT code and BoltzTraP2 26.3.1"}, "notes": ["A carrier's mass is the harmonic mean over directions.", "The distance to the next band is the least at one k-point, among the states within 0.1 eV of the edge.", "Real 4f levels, which are left out, can lie within the gap, and then take the place of a band edge.", "Values are capped at 50 mₑ. A heavier mass is only rough, and the interpolation's noise can make it far too light.", "Coordinates of k are in the reciprocal axes of the conventional cell.", "The remaining notes are on the crystal's structure and ground state.", "Pr is calculated as trivalent, with its 4f electrons held in the core, so their moment and levels are left out. Its PAW file is pslibrary's, regenerated with an added f projector that was set by agreement with VASP.", "The gap in r²SCAN is usually too narrow, but the 4f levels that are left out, above all Pr's and Tb's, can really lie inside a wide gap, and make the real one narrower still."], "caution": "Some of these results are doubtful; see the notes after them.", "values": {"electron_mass_mₑ": 1.4, "electron_masses_by_direction_mₑ": {"along c": 1.0, "along b": 1.2, "along a": 3.3}, "electron_density_of_states_mass_mₑ": 2.0, "effective_density_of_conduction_states_at_300_K_per_cm3": 7e+19, "conduction_bottom_at": "Γ", "distance_to_the_next_conduction_band_eV": 0.45, "hole_mass_mₑ": 9.8, "hole_masses_by_direction_mₑ": {"along c": 6.2, "along a": 7.8, "along b": "over 50"}, "hole_density_of_states_mass_mₑ": 11, "effective_density_of_valence_states_at_300_K_per_cm3": 9.1e+20, "valence_top_at": "near k = (0, 0.41, 0)", "distance_to_the_next_valence_band_eV": 0.0}, "structure": {"cell": {"a": 7.902, "b": 11.626, "c": 10.304}, "sites": [["Pr", "4c", 0, 0.2138, 0.25], ["C", "8g", 0.1417, 0.9146, 0.25], ["C", "16h", 0.1427, 0.3554, 0.5493], ["N", "4c", 0, 0.9714, 0.25], ["N", "8f", 0, 0.3416, 0.0113], ["N", "8g", 0.2271, 0.3691, 0.25], ["N", "16h", 0.2234, 0.1357, 0.0956]], "relaxed_in": "r²SCAN", "starting_structure": "a calculated one from the Materials Project"}, "ground_state": {"method": "r²SCAN", "program": "our DFT code", "energy_above_hull_meV_per_atom": 277, "magnetic_order_without_4f_moments": "none"}, "notes_on_the_results": {"notes": ["The valence band comes within 0.02 eV of its top at Γ too.", "Holes, whose edge lies at a point near k = (0, 0.41, 0): 6.20 mₑ along c, 7.80 along a and 57 along b, with a harmonic mean of 9.77. Their band comes within 0.02 eV of that edge at Γ, where the gap counts as direct. Their density-of-states mass, with all bands and valleys, is 10.9 mₑ. At the edge's own wavevector, the next band lies 0.18 eV lower. Among the states within 0.1 eV of the edge, that vertical distance falls to zero."], "on_the_method": {"known_error": "We have no test on bands as narrow as its holes', whose masses depend strongly on the functional, and whose real carriers often hop as small polarons."}}, "run_times": {"this_property": ["Our DFT code, r²SCAN single point with band energies, 5 runs (32 atoms, 24 k-points): from 27 s (bands at 32 k-points) to 58 s (bands at 320 k-points) on 16 vCPUs (Intel Xeon), summing to 3.3 min.", "Our DFT code, r²SCAN single point with band energies (32 atoms, 24 k-points, bands at 1 k-point): 24 s on 4 vCPUs (Intel Xeon).", "BoltzTraP2, band interpolation and Boltzmann transport (32 atoms, 7 bands, 329 irreducible k-points): 4 s on 4 vCPUs (AMD EPYC).", "Together these used 55 vCPU-minutes."]}}